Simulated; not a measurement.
{"formula": "CaZrZn17", "space_group": "R3m", "property": "relaxed structure and formation energy", "method": {"name": "r²SCAN", "program": "dft", "known_error": "On alloys and other crystals with few anions or none in our tests, it missed measured formation enthalpies by 0.05 eV per atom and volumes by 1.5% on average. Its competing phases and elements may have used any of our builds. Put on one zero, their energies agreed within 0.13 meV per atom in nine of ten, but about one magnetic run in fifty ended in another state."}, "notes": ["A learned potential took the relaxation's first steps, and DFT finished it. No distortion of lower symmetry was looked for, except any that an order of spins or orbitals brings, so the crystal may be unstable against one.", "The hull is built from a list of measured and predicted phases of these elements, in the same method. Most of those were relaxed by a learned potential and then loosely by DFT, which in a few left the potential's cell as it was.", "In our tests the cohesive energies of 22 transition metals missed by 0.4 eV per atom on average, and a compound carries its elements' errors in proportion.", "The states at the Fermi level are averaged over about 0.1 eV.", "A label such as Zn1 counts that element's sites, in the structure's order.", "Our list of phases has no other structure of this formula, so none was compared."], "values": {"formation_energy_eV_per_atom": -0.198, "energy_above_hull_meV_per_atom": 19, "cohesive_energy_eV_per_atom": 1.92, "band_gap_eV": 0.0, "states_at_fermi_level_per_eV_per_atom": 0.23, "unenhanced_sommerfeld_coefficient_mJ_per_K2_per_mol_of_atoms": 0.55, "density_g_per_cm3": 7.15, "volume_Å3_per_atom": 15.19, "magnetic_order": "none", "dimensions_of_bonding": 3, "is_polar": true, "nearest_neighbours_Å": {"Zn–Zn": 2.5, "Zr–Zn": 2.95, "Ca–Zn": 3.1}, "neighbours": {"Ca": "19 Zn at 3.10 to 3.35 Å", "Zr": "19 Zn at 2.95 to 3.46 Å", "Zn1": "13 Zn at 2.58 to 2.95 Å and 1 Zr at 2.95 Å", "Zn2": "13 Zn at 2.58 to 2.91 Å and 1 Ca at 3.10 Å", "Zn3": "9 Zn at 2.50 to 2.74 Å, 1 Ca at 3.18 Å and 2 Zr at 3.20 and 3.46 Å", "Zn4": "10 Zn at 2.53 to 2.69 Å, 1 Ca at 3.33 Å and 1 Zr at 3.34 Å [icosahedron]", "Zn5": "9 Zn at 2.50 to 2.88 Å, 1 Zr at 3.13 Å and 2 Ca at 3.32 and 3.35 Å [distorted icosahedron]", "Zn6": "10 Zn at 2.53 to 2.95 Å, 1 Zr at 3.08 Å and 1 Ca at 3.11 Å"}, "lowest_mixture_of_other_formulas": [{"formula": "Ca4Zn51", "space_group": "R-3", "share_of_atoms": 0.724, "formation_energy_eV_per_atom": -0.196, "structure_is_from": "the Materials Project"}, {"formula": "ZrZn4", "space_group": "Fm-3m", "share_of_atoms": 0.246, "formation_energy_eV_per_atom": -0.284, "structure_is_by_analogy": true}, {"formula": "Zr5Zn39", "space_group": "C2/m", "share_of_atoms": 0.03, "formation_energy_eV_per_atom": -0.203, "structure_is_from": "the Materials Project"}], "energy_above_that_mixture_meV_per_atom": 19}, "structure": {"cell": {"a": 8.797, "c": 12.918}, "sites": [["Ca", "3a", 0, 0, 0.0002], ["Zr", "3a", 0, 0, 0.3321], ["Zn", "3a", 0, 0, 0.5605], ["Zn", "3a", 0, 0, 0.7604], ["Zn", "9b", 0.1661, 0.8339, 0.1492], ["Zn", "9b", 0.1686, 0.8314, 0.4977], ["Zn", "9b", 0.1755, 0.8245, 0.8439], ["Zn", "18c", 0.0354, 0.3668, 0.3307]], "relaxed_in": "r²SCAN", "before_relaxation": {"source": "a calculated one from the Alexandria database", "space_group": "R3m", "cell": {"a": 8.927, "c": 13.103}, "sites": [["Ca", "3a", 0, 0, 0], ["Zr", "3a", 0, 0, 0.3326], ["Zn", "3a", 0, 0, 0.5597], ["Zn", "3a", 0, 0, 0.7601], ["Zn", "9b", 0.1674, 0.8326, 0.1474], ["Zn", "9b", 0.1706, 0.8294, 0.4989], ["Zn", "9b", 0.1786, 0.8214, 0.8452], ["Zn", "18c", 0.0351, 0.3661, 0.3309]]}}, "notes_on_the_results": {"notes": ["The formation energy is relative to fcc Ca, ω-Zr (lower in r²SCAN than its usual form) and hcp Zn.", "The relaxed crystal is itself among the listed phases, one from Alexandria.", "No lower state came from starting with parallel or opposed spins."]}, "run_times": {"relaxation_and_ground_state": ["The learned potential PET-MAD, first guess at the structure, which DFT may not use (19 atoms): 9 s on 4 vCPUs (Intel Xeon).", "r²SCAN single point, 3 runs (19 atoms): from 20 s (32 k-points, spin-polarised) to 24 s (128 k-points, light settings) on 4 vCPUs (AMD EPYC), summing to 65 s.", "r²SCAN single point, 6 runs: from 14 s (19 atoms, 112 k-points, spin-polarised, light settings) to 43 s (38 atoms, 64 k-points, spin-polarised, light settings) on 16 vCPUs (AMD EPYC), summing to 2.1 min.", "r²SCAN relaxation (19 atoms, 175 k-points, 5 steps): 22 s on 16 vCPUs (AMD EPYC).", "r²SCAN single point with band energies (19 atoms, 175 k-points, bands at 98 k-points): 26 s on 16 vCPUs (AMD EPYC).", "Together these used 51 vCPU-minutes."]}}